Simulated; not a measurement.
{"formula": "MnPtSn", "space_group": "F-43m", "property": "relaxed structure and ground state", "method": {"name": "RPBE", "program": "dft", "in_general": "The crystal is relaxed with density functional theory in a plane-wave PAW code, using RPBE, a GGA functional, with spin. DFT starts from a learned potential's guess (PET-MAD or PET-OMat) where that lies near the starting structure, and from the starting structure too where the guess goes far. A few collinear magnetic orders are tried wherever a moment survives, and the relaxation keeps the starting symmetry unless such an order lowers it. All this is at 0 K, for perfectly ordered crystals, without zero-point energy, spin–orbit coupling, a Hubbard U or long-range dispersion forces."}, "values": {"volume_Å3_per_atom": 20.63, "density_g_per_cm3": 9.89, "formation_energy_eV_per_atom": -0.369, "band_gap_eV": 0.0, "magnetic_order": "ferromagnetic", "net_spin_moment_μB_per_formula_unit": 3.8, "largest_atomic_spin_moment_μB": 3.88}, "structure": {"cell": {"a": 6.279}, "sites": [["Mn", "4a", 0, 0, 0], ["Pt", "4c", 0.25, 0.25, 0.25], ["Sn", "4b", 0.5, 0.5, 0.5]], "relaxed_in": "RPBE", "starting_structure": "a measured one from the Crystallography Open Database", "before_relaxation": {"space_group": "F-43m", "cell": {"a": 6.263}, "sites": [["Mn", "4a", 0, 0, 0], ["Pt", "4c", 0.25, 0.25, 0.25], ["Sn", "4b", 0.5, 0.5, 0.5]]}}, "measured": ["Measured at an unlisted temperature: a = 6.263 Å (Masumoto and Watanabe, Transactions of the Japan Institute of Metals, 1973; COD 1522488). The relaxed volume is 0.8% larger."], "notes_on_the_results": {"notes": ["Relaxed MnPtSn: space group F-43m, 3 atoms in the primitive cell, 20.63 Å³ per atom, 9.89 g/cm³", "Neighbours: Mn has 4 Pt at 2.72 Å and 6 Sn at 3.14 Å. Pt has 4 Mn at 2.72 Å and 4 Sn at 2.72 Å. Sn has 4 Pt at 2.72 Å and 6 Mn at 3.14 Å.", "Formation energy: −0.369 eV per atom, from α-Mn (space group I-43m, taken as ferrimagnetic, unlike the real metal), fcc Pt (space group Fm-3m) and grey Sn (space group Fd-3m).", "Magnetism: ferromagnetic, with a net moment of 3.80 μB per formula unit (μ₀M = 0.715 T). The moments within atomic spheres, whose radii are about 0.4 of each atom's shortest bond and so grow with it, are Mn 3.88, Pt 0.04, Sn −0.09 μB.", "This is the lowest state found from five collinear starts. On the structure relaxed from parallel spins, rougher runs with fewer k-points give the states these energies in meV per Mn, by the share of Mn–Mn pairs that are opposed: parallel, 0; 1/4 at 4.44 Å and half at 6.28 Å, +8.1; half at 4.44 Å and all at 6.28 Å, +45; 2/3 at 4.44 Å and none at 6.28 Å, +58. With each relaxed and with the full k-points, the best other state of short period lies 45 meV per Mn higher. An order that turns over less often, as with two layers up and two down, or unevenly, as with one spin in four, lies closer to parallel spins, at +16.1 meV per Mn with the full k-points, but isn't counted as the best other state. The list leaves out further states, from +61 up.", "Band gap (RPBE): none, so it is a metal. The density of states at the Fermi level, averaged over about 0.1 eV, is 0.69 per eV per atom. Its spin polarisation is 30%, in favour of the minority spin."]}, "run_times": {"this_calculation": ["RPBE single point, 7 runs (spin-polarised): from 5 s (3 atoms, 6×6×6 k-mesh) to 23 s (6 atoms, 864 k-points) on 4 vCPUs (Intel Xeon), summing to 93 s.", "RPBE single point (12 atoms, 1,024 k-points, spin-polarised): 25 s on 16 vCPUs (AMD EPYC).", "RPBE relaxation, 4 runs (spin-polarised): from 9 s (3 atoms, 9×9×9 k-mesh, 5 steps) to 23 s (3 atoms, 16×16×16 k-mesh, 4 steps) on 4 vCPUs (Intel Xeon), summing to 71 s.", "RPBE relaxation (12 atoms, 169 k-points, spin-polarised, 4 steps): 8 s on 16 vCPUs (AMD EPYC).", "RPBE relaxation (12 atoms, 169 k-points, spin-polarised, 5 steps): 2.0 min on 16 vCPUs (AMD EPYC).", "RPBE single point, 2 runs (12 atoms, 432 k-points, spin-polarised): 48 to 73 s each on 16 vCPUs.", "RPBE single point with band energies (3 atoms, 16×16×16 k-mesh, bands at 132 k-points, spin-polarised): 21 s on 4 vCPUs (Intel Xeon).", "Together these used 86 vCPU-minutes."]}}